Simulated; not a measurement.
{"formula": "Cs2Ac2NpS6", "space_group": "C2/m", "property": "magnetic ground state among collinear orders", "method": {"name": "r²SCAN+rVV10", "program": "dft", "known_error": "On compounds of Ce, Yb and the actinides in our tests, it told rightly whether a magnet has a net moment or is an antiferromagnet in 29 of 41, and gave moments to 30 of 43 that have no magnetic order."}, "notes": ["The moments are spins alone, and a site's is that within a sphere whose radius is about 0.4 of its atom's shortest bond.", "The values with spin–orbit coupling rest on a further run, with no atom moved and the spins started along c. All the others leave it out. A small change in an actinide's spin doesn't show that the coupling matters little.", "A partly filled 5f shell has several states in r²SCAN, and a calculation can end in one that is up to 0.1 eV per atom above the lowest, with another gap and another ranking of the magnetic orders.", "The moments on neptunium are the spins alone, without the orbital moment, which opposes the spin and is usually as large or larger. The real moments on neptunium, and their order, may be quite different, or they may vanish.", "r²SCAN puts the filled 5f levels of neptunium too high and the empty ones too low, so the real gap may be much wider than r²SCAN's.", "With spin–orbit coupling a gap in r²SCAN+rVV10 is usually too narrow, so it needn't be nearer the real one than the gap without."], "caution": "Some of these results are doubtful; see the notes after them.", "values": {"magnetic_order": "ferromagnetic", "kind_of_order_is_decided_in_this_method": false, "net_moment_μB_per_formula_unit": 3.0, "magnetisation_T": 0.089, "site_moments_μB": {"Np": 2.95}, "with_spin_orbit": {"sizes_of_spin_moments_μB": {"Np": 2.79}, "net_spin_moment_μB_per_formula_unit": 2.87}, "without_it_on_the_same_k_points": {"sizes_of_spin_moments_μB": {"Np": 2.95}, "net_spin_moment_μB_per_formula_unit": 3.0}, "list_of_orders": [{"order": "spins opposed in all of the Np–Np pairs at 7.43 Å and all at 8.50 Å", "energy_meV_per_magnetic_atom": -0.2}, {"order": "spins opposed in half of the Np–Np pairs at 7.43 Å and none at 8.50 Å", "energy_meV_per_magnetic_atom": -0.2}, {"order": "spins opposed in all of the Np–Np pairs at 7.43 Å and none at 8.50 Å", "energy_meV_per_magnetic_atom": -0.2}, {"order": "spins opposed in half of the Np–Np pairs at 7.43 Å and all at 8.50 Å", "energy_meV_per_magnetic_atom": -0.2}, {"order": "parallel spins", "energy_meV_per_magnetic_atom": 0}]}, "structure": {"cell": {"a": 7.505, "b": 12.835, "c": 8.5, "beta": 107.27}, "sites": [["Cs", "4g", 0, 0.1712, 0], ["Ac", "4h", 0, 0.3346, 0.5], ["Np", "2c", 0, 0, 0.5], ["S", "4i", 0.2402, 0, 0.3159], ["S", "8j", 0.2151, 0.1551, 0.6832]], "relaxed_in": "r²SCAN+rVV10", "starting_structure": "a calculated one from the Alexandria database"}, "ground_state": {"method": "r²SCAN+rVV10", "program": "dft", "energy_above_hull_meV_per_atom": 51}, "notes_on_the_results": {"notes": ["By their coarse meshes of k-points, the list's energies can be several meV off.", "The magnetic order is undecided, since the lowest states are too close to rank with confidence. One of them has opposed spins and no net moment, and the values are for another. The spins lie 7.4 Å or more apart and hardly couple, so they would be paramagnetic at all but the lowest temperatures.", "No state is clearly lower than this one, of those found from seven collinear starts. The list's distances and energies, per Np, are from rougher runs with fewer k-points, on the structure relaxed from parallel spins. With the full k-points, and relaxed only where that promised a gain, the best other state lies 0.2 meV per Np lower. That is so slight that parallel spins are shown by convention. The gap depends on the order: in r²SCAN+rVV10 and on the same k-points, another state, with opposed spins and no net moment, has a gap that is 0.09 eV wider. The list leaves out further states, from 0.0 up."]}}